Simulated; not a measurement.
{"formula": "Sb2SeS2", "space_group": "C2/m", "property": "electric field gradients and quadrupole couplings", "method": {"name": "r²SCAN+rVV10", "program": "dft", "known_error": "In our tests on 74 crystals, 83 quadrupole couplings of various elements lay typically 10% from the measured ones, and within 25% four times in five, though small ones can be far off."}, "notes": ["The gradients are for atoms at rest. Vzz is the tensor's principal value of largest size. A coupling is the size of eQVzz/h, for the isotope's tabulated quadrupole moment Q (Stone, IAEA, INDC(NDS)-0833, 2021). A site's number counts its element's sites in the structure's order.", "Spin–orbit coupling is left out, which can move the gradients at and beside Sb. In our tests it moved some heavy elements' by next to nothing, and Bi's in Bi₂Se₃ by over half.", "The remaining notes are on the crystal's structure and ground state.", "Without spin–orbit coupling, a narrow gap in r²SCAN+rVV10 of a compound of Sb, Te, Hg or Tl can be too wide as well as too narrow."], "caution": "The crystal's structure or ground state is in some doubt; see the notes after the results.", "values": {"sites": {"Sb1": {"Vzz_1e21_V_per_m2": -18.5, "asymmetry": 0.45, "Vzz_axis": "along c", "isotope": "121Sb", "quadrupole_coupling_size_MHz": 243, "highest_NQR_line_MHz": 70.4}, "Sb2": {"Vzz_1e21_V_per_m2": -21.5, "asymmetry": 0.06, "Vzz_axis": "at 13° to its shortest bond (to Se)", "isotope": "121Sb", "quadrupole_coupling_size_MHz": 282, "highest_NQR_line_MHz": 84.5}, "Se": {"Vzz_1e21_V_per_m2": 21.0, "asymmetry": 0.68}, "S1": {"Vzz_1e21_V_per_m2": 6.12, "asymmetry": 0.74, "isotope": "33S", "quadrupole_coupling_size_MHz": 10.3, "highest_NQR_line_MHz": 5.59}, "S2": {"Vzz_1e21_V_per_m2": -14.1, "asymmetry": 0.61, "isotope": "33S", "quadrupole_coupling_size_MHz": 23.6, "highest_NQR_line_MHz": 12.5}}}, "structure": {"cell": {"a": 14.634, "b": 3.837, "c": 9.518, "beta": 96.96}, "sites": [["Sb", "4i", 0.0069, 0, 0.2867], ["Sb", "4i", 0.2497, 0, 0.6925], ["Se", "4i", 0.358, 0, 0.4966], ["S", "4i", 0.1495, 0, 0.1654], ["S", "4i", 0.4315, 0, 0.1451]], "relaxed_in": "r²SCAN+rVV10", "starting_structure": "a calculated one from the Alexandria database"}, "ground_state": {"method": "r²SCAN+rVV10", "program": "dft", "energy_above_hull_meV_per_atom": 57, "magnetic_order": "none"}, "notes_on_the_results": {"notes": ["By Löwdin's projections, Sb1's p orbital along the axis of Vzz holds 0.94 electrons, and the two across it 0.76 each on average; Sb2's p orbital along the axis of Vzz holds 0.92 electrons, and the two across it 0.77 each on average. These counts move charge from anions to cations, so they compare only between sites with like neighbours, and to about 0.03 electron. In our tests an imbalance of under 0.2 electron followed the gradient poorly.", "The remaining notes are on the crystal's structure and ground state.", "The crystal's relaxation began in space group P-1 with 10 atoms in the primitive cell, and ended within 0.03 Å of the higher symmetry of space group C2/m.", "Started from a learned potential's guess instead, DFT relaxes the crystal into another form, with space group C2/m and 25.88 Å³ per atom, which is 13 meV per atom lower, and which the energy above the hull doesn't count."]}, "run_times": {"this_property": ["r²SCAN+rVV10 single point with electric field gradients (10 atoms, 150 k-points): 8 s on 16 vCPUs (AMD EPYC).", "r²SCAN+rVV10 single point (10 atoms, 150 k-points): 14 s on 16 vCPUs (AMD EPYC).", "Together these used 5.9 vCPU-minutes."]}}